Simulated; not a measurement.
{"series": "Core levels after adsorption of light diatomic gases on bare NiSi(010), in the setting Pnma, whose b is the shortest axis", "what_changes": "the molecule", "about": "These values are gathered from the members' own records, and the series may have further members that aren't given here. A pair of members is compared in the methods that have both. The methods disagree on it if two put it in opposite orders, each by more than any stated margin, and it's otherwise too close to tell if one is within that margin. Signs are counted likewise. A percentage is null where the mean size is within the margin. Agreement between methods doesn't show that they're right.", "quantities": [{"quantity": "N 1s binding energy from the Fermi level, in eV", "methods_and_checks": ["Plane-wave PAW DFT in VASP 6.6.1, as the difference of total energies with and without a core hole, corrected on a surface for the hole's periodic images. Each functional takes the same structure, which r²SCAN+rVV10 in our DFT code relaxed, mostly from a learned potential's proposal. Each element's binding energies are tied to one measured line, so the functionals' agreement on their size shows little, and it's their changes between members that test them. The runs have a frozen core, and on our test molecules r²SCAN's 2p shifts of Al, Si, P and S were on average 6 to 7% larger than all-electron PySCF's, by up to 0.6 eV, and some metals' were off by as large a share or more. A small shift whose initial- and final-state parts nearly cancel can be off by a larger one. A member with unlike atoms of an element gives the sort that its note names. Unless the quantity names an element, that atom can be of another element from one member to the next, as the one that binds comes first. Outside metals each face has its own zero, its vacuum level, so a change of binding energy between faces includes that of their potentials, and spectra wouldn't show it as it stands. Members can differ in their site and coverage, and their own records have the known errors."], "members": [{"member": "N2", "note": "1s of N in N2, bonded to N, and to Ni of the surface; its sort is unchecked against measurements", "r²SCAN": 400.7, "RPBE": 400.45, "PBEsol": 400.64}, {"member": "NO", "note": "1s of N in NO, bonded to O, and to Si and Ni of the surface; its sort is unchecked against measurements", "r²SCAN": 397.88, "RPBE": 397.95, "PBEsol": 398.19}], "agreement": {"margin": 0.1, "all methods": {"on_each_member's_sign": {"agree": 2, "disagree": 0}, "on_each_pair's_order": {"agree": 1, "disagree": 0}}, "RPBE against r²SCAN": {"on_each_member's_sign": {"agree": 2, "disagree": 0}, "on_each_pair's_order": {"agree": 1, "disagree": 0}, "mean_difference": -0.09, "mean_absolute_difference_as_percent_of_the_mean_size": 0.0, "mean_absolute_difference_in_changes_between_members_as_percent_of_their_mean_size": 11.3}, "PBEsol against r²SCAN": {"on_each_member's_sign": {"agree": 2, "disagree": 0}, "on_each_pair's_order": {"agree": 1, "disagree": 0}, "mean_difference": 0.125, "mean_absolute_difference_as_percent_of_the_mean_size": 0.0, "mean_absolute_difference_in_changes_between_members_as_percent_of_their_mean_size": 13.1}}}, {"quantity": "shift of the named atom's line from the free molecule's, in eV", "methods_and_checks": ["Plane-wave PAW DFT in VASP 6.6.1, as the difference of total energies with and without a core hole, corrected on a surface for the hole's periodic images. Each functional takes the same structure, which r²SCAN+rVV10 in our DFT code relaxed, mostly from a learned potential's proposal. Each element's binding energies are tied to one measured line, so the functionals' agreement on their size shows little, and it's their changes between members that test them. The runs have a frozen core, and on our test molecules r²SCAN's 2p shifts of Al, Si, P and S were on average 6 to 7% larger than all-electron PySCF's, by up to 0.6 eV, and some metals' were off by as large a share or more. A small shift whose initial- and final-state parts nearly cancel can be off by a larger one. A member with unlike atoms of an element gives the sort that its note names. Unless the quantity names an element, that atom can be of another element from one member to the next, as the one that binds comes first. Outside metals each face has its own zero, its vacuum level, so a change of binding energy between faces includes that of their potentials, and spectra wouldn't show it as it stands. Members can differ in their site and coverage, and their own records have the known errors."], "members": [{"member": "N2", "note": "1s of N in N2, bonded to N, and to Ni of the surface; counted from free N2's N bonded to N; its sort is unchecked against measurements", "r²SCAN": -4.46, "RPBE": -4.69, "PBEsol": -4.51}, {"member": "CO", "note": "1s of C in CO, bonded to O, and to Ni of the surface; counted from free CO's C bonded to O; its sort is unchecked against measurements", "r²SCAN": -5.41, "RPBE": -5.56, "PBEsol": -5.42}], "agreement": {"margin": 0.1, "all methods": {"on_each_member's_sign": {"agree": 2, "disagree": 0}, "on_each_pair's_order": {"agree": 1, "disagree": 0}}, "RPBE against r²SCAN": {"on_each_member's_sign": {"agree": 2, "disagree": 0}, "on_each_pair's_order": {"agree": 1, "disagree": 0}, "mean_difference": -0.19, "mean_absolute_difference_as_percent_of_the_mean_size": 3.9, "mean_absolute_difference_in_changes_between_members_as_percent_of_their_mean_size": 8.4}, "PBEsol against r²SCAN": {"on_each_member's_sign": {"agree": 2, "disagree": 0}, "on_each_pair's_order": {"agree": 1, "disagree": 0}, "mean_difference": -0.03, "mean_absolute_difference_as_percent_of_the_mean_size": 0.6, "mean_absolute_difference_in_changes_between_members_as_percent_of_their_mean_size": 4.2}}}, {"quantity": "shift from the substrate's own line, of a surface atom that the species has changed, in eV", "methods_and_checks": ["Plane-wave PAW DFT in VASP 6.6.1, as the difference of total energies with and without a core hole, corrected on a surface for the hole's periodic images. Each functional takes the same structure, which r²SCAN+rVV10 in our DFT code relaxed, mostly from a learned potential's proposal. Each element's binding energies are tied to one measured line, so the functionals' agreement on their size shows little, and it's their changes between members that test them. The runs have a frozen core, and on our test molecules r²SCAN's 2p shifts of Al, Si, P and S were on average 6 to 7% larger than all-electron PySCF's, by up to 0.6 eV, and some metals' were off by as large a share or more. A small shift whose initial- and final-state parts nearly cancel can be off by a larger one. A member with unlike atoms of an element gives the sort that its note names. Unless the quantity names an element, that atom can be of another element from one member to the next, as the one that binds comes first. Outside metals each face has its own zero, its vacuum level, so a change of binding energy between faces includes that of their potentials, and spectra wouldn't show it as it stands. Members can differ in their site and coverage, and their own records have the known errors."], "members": [{"member": "N2", "note": "2p3/2 of surface Ni bonded to 4 Si, and to N of the species; its sort is unchecked against measurements", "r²SCAN": -0.53, "RPBE": -0.49, "PBEsol": -0.46}, {"member": "CO", "note": "2p3/2 of surface Ni bonded to 4 Si, and to C of the species; its sort is unchecked against measurements", "r²SCAN": -0.05, "RPBE": -0.03, "PBEsol": -0.03}, {"member": "NO", "note": "2p3/2 of surface Ni bonded to 3 Si, and to N of the species; its sort is unchecked against measurements", "r²SCAN": -1.05, "RPBE": -1.0, "PBEsol": -0.98}, {"member": "O2", "note": "2p3/2 of surface Si bonded to 4 Ni and Si, and to O of the species; its sort is unchecked against measurements", "r²SCAN": 0.12, "RPBE": 0.06, "PBEsol": 0.06}], "agreement": {"margin": 0.1, "all methods": {"on_each_member's_sign": {"agree": 2, "disagree": 0, "too_close_to_tell": 2}, "on_each_pair's_order": {"agree": 5, "disagree": 0, "too_close_to_tell": 1}}, "RPBE against r²SCAN": {"on_each_member's_sign": {"agree": 2, "disagree": 0, "too_close_to_tell": 2}, "on_each_pair's_order": {"agree": 5, "disagree": 0, "too_close_to_tell": 1}, "mean_difference": 0.0125, "mean_absolute_difference_as_percent_of_the_mean_size": 9.7, "mean_absolute_difference_in_changes_between_members_as_percent_of_their_mean_size": 8.8}, "PBEsol against r²SCAN": {"on_each_member's_sign": {"agree": 2, "disagree": 0, "too_close_to_tell": 2}, "on_each_pair's_order": {"agree": 5, "disagree": 0, "too_close_to_tell": 1}, "mean_difference": 0.025, "mean_absolute_difference_as_percent_of_the_mean_size": 12.6, "mean_absolute_difference_in_changes_between_members_as_percent_of_their_mean_size": 11.0}}}, {"quantity": "O 1s binding energy from the Fermi level, in eV", "methods_and_checks": ["Plane-wave PAW DFT in VASP 6.6.1, as the difference of total energies with and without a core hole, corrected on a surface for the hole's periodic images. Each functional takes the same structure, which r²SCAN+rVV10 in our DFT code relaxed, mostly from a learned potential's proposal. Each element's binding energies are tied to one measured line, so the functionals' agreement on their size shows little, and it's their changes between members that test them. The runs have a frozen core, and on our test molecules r²SCAN's 2p shifts of Al, Si, P and S were on average 6 to 7% larger than all-electron PySCF's, by up to 0.6 eV, and some metals' were off by as large a share or more. A small shift whose initial- and final-state parts nearly cancel can be off by a larger one. A member with unlike atoms of an element gives the sort that its note names. Unless the quantity names an element, that atom can be of another element from one member to the next, as the one that binds comes first. Outside metals each face has its own zero, its vacuum level, so a change of binding energy between faces includes that of their potentials, and spectra wouldn't show it as it stands. Members can differ in their site and coverage, and their own records have the known errors."], "members": [{"member": "CO", "note": "1s of O in CO, bonded to C; its sort is unchecked against measurements", "r²SCAN": 532.78, "RPBE": 532.71, "PBEsol": 532.8}, {"member": "NO", "note": "1s of O in NO, bonded to N, and to Si of the surface; its sort is unchecked against measurements", "r²SCAN": 531.06, "RPBE": 531.08, "PBEsol": 531.26}, {"member": "O2", "note": "1s of O in O2, bonded to O, and to Si of the surface; its sort is unchecked against measurements", "r²SCAN": 530.87, "RPBE": 530.82, "PBEsol": 530.97}], "agreement": {"margin": 0.1, "all methods": {"on_each_member's_sign": {"agree": 3, "disagree": 0}, "on_each_pair's_order": {"agree": 3, "disagree": 0}}, "RPBE against r²SCAN": {"on_each_member's_sign": {"agree": 3, "disagree": 0}, "on_each_pair's_order": {"agree": 3, "disagree": 0}, "mean_difference": -0.0333, "mean_absolute_difference_as_percent_of_the_mean_size": 0.0, "mean_absolute_difference_in_changes_between_members_as_percent_of_their_mean_size": 4.7}, "PBEsol against r²SCAN": {"on_each_member's_sign": {"agree": 3, "disagree": 0}, "on_each_pair's_order": {"agree": 3, "disagree": 0}, "mean_difference": 0.107, "mean_absolute_difference_as_percent_of_the_mean_size": 0.0, "mean_absolute_difference_in_changes_between_members_as_percent_of_their_mean_size": 9.4}}}]}